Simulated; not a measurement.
{"formula": "Cs2NaV3F12", "space_group": "R-3", "property": "magnetic ground state among collinear orders", "method": {"name": "r²SCAN+U (U = 1 eV on V)", "program": "dft", "known_error": "On oxides and halides with a U in our tests, it told rightly whether a magnet has a net moment or is an antiferromagnet in 158 of 184, missed measured ordered moments by 0.3 μB on average, and gave an order to 10 of 11 that really have none. Its competing phases and elements may have used any of our builds. Put on one zero, their energies agreed within 0.13 meV per atom in nine of ten, but about one magnetic run in fifty ended in another state."}, "notes": ["The moments are spins alone, and a site's is that within a sphere whose radius is about 0.4 of its atom's shortest bond.", "In our tests on five chlorides and bromides, the gap in r²SCAN with a U was up to 1.5 eV too narrow. We have tested no fluoride, whose gap may be several eV too narrow.", "With a U, an order of the d orbitals can distort a crystal far more than it really does."], "caution": "Some of these results are doubtful; see the notes after them.", "values": {"magnetic_order": "ferromagnetic", "kind_of_order_is_decided_in_this_method": false, "net_moment_μB_per_formula_unit": 6.0, "magnetisation_T": 0.24, "site_moments_μB": {"V": 1.51}, "list_of_orders": [{"order": "parallel spins", "energy_meV_per_magnetic_atom": 0}, {"order": "spins opposed in none of the V–V pairs at 3.73 Å and half at 6.47 Å", "energy_meV_per_magnetic_atom": 0.0}, {"order": "spins opposed in 1/3 of the V–V pairs at 3.73 Å and 5/12 at 6.47 Å", "energy_meV_per_magnetic_atom": 3.1}, {"order": "spins opposed in 1/3 of the V–V pairs at 3.73 Å and half at 6.47 Å", "energy_meV_per_magnetic_atom": 3.1}]}, "structure": {"cell": {"a": 7.465, "c": 18.321}, "sites": [["Cs", "6c", 0, 0, 0.3781], ["Na", "3a", 0, 0, 0], ["V", "9d", 0.5, 0, 0.5], ["F", "18f", 0.03, 0.5128, 0.6023], ["F", "18f", 0.0746, 0.5421, 0.8422]], "relaxed_in": "r²SCAN+U (U = 1 eV on V)", "starting_structure": "a calculated one from the Alexandria database"}, "ground_state": {"method": "r²SCAN+U", "program": "dft", "energy_above_hull_meV_per_atom": 6}, "notes_on_the_results": {"notes": ["By their coarse meshes of k-points, the list's energies can be several meV off.", "The crystal's structure is within 0.1 Å of space group R-3m.", "The crystal's relaxation began in space group R-3m with 18 atoms in the primitive cell, and didn't keep that symmetry.", "The crystal lies 6 meV per atom above another structure of this formula, one from OQMD in space group P-1.", "The magnetic order is undecided, since the lowest states are too close to rank with confidence. One of them has opposed spins and no net moment, and the values are for another. The pairs that F bridges at over 140° are V–F–V at 3.73 Å (143°).", "This is the lowest state found from nine collinear starts. The list's distances and energies, per V, are from rougher runs with fewer k-points, on the structure relaxed from parallel spins. With the full k-points, and relaxed only where that promised a gain, the best other state lies within 0.1 meV per V of it. The list leaves out further states, from +6.0 up.", "The electrons with a U may settle in several states, and this is the lowest that a search found in this cell. The orbitals with a U have less symmetry than the starting structure, and the atoms were free to follow."]}}